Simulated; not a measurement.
{"formula": "TiMnFe4", "space_group": "F-43m", "property": "magnetic moments under pressure", "method": {"name": "r²SCAN, from cells of slightly less and more volume with the shape and atoms relaxed, at 0 K", "program": "dft", "known_error": "In our tests of r²SCAN on three strongly magnetic metals, the net moment's fall with pressure was within 12% of the measured one in two of them, but three times too small in YFe₂, and in 29 crystals whose d ln m/d ln V was 1 or more, another meta-GGA found no magnetic order in half, and typically differed by a factor of two in the rest."}, "notes": ["The remaining notes are on the crystal's structure and ground state.", "r²SCAN can give a metal moments that are too large, or that the real one lacks, and can choose the wrong order."], "values": {"log_moment_slope_with_log_volume": 0.94, "hydrostatic_bulk_modulus_GPa": 153}, "structure": {"cell": {"a": 6.761}, "sites": [["Ti", "4a", 0, 0, 0], ["Mn", "4c", 0.25, 0.25, 0.25], ["Fe", "16e", 0.6244, 0.6244, 0.6244]], "relaxed_in": "r²SCAN", "starting_structure": "a calculated one from the Alexandria database"}, "ground_state": {"method": "r²SCAN", "program": "dft", "energy_above_hull_meV_per_atom": 0, "magnetic_order": "ferrimagnetic"}, "notes_on_the_results": {"notes": ["With 2% less and more volume (steps of 0.02 in ln V), and the shape and atoms relaxed, in the same magnetic order, the pressure changes by +3.28 and −2.82 GPa, which is a bulk modulus of 153 GPa.", "The integral of the spin density's size, which is 2.63 μB per atom, changes by −1.79% when squeezed and by +1.99% when stretched, so d ln m/d ln V is 0.94. The net moment changes by −0.038 and +0.074 μB per formula unit."]}, "run_times": {"this_property": ["r²SCAN relaxation in a fixed cell, 3 runs (6 atoms, 11×11×11 k-mesh, spin-polarised, 3 steps): 11 to 13 s each on 16 vCPUs (AMD EPYC), summing to 36 s."]}}